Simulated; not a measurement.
{"material": "amorphous SiO₂/largely crystalline HfO₂ with an oxide layer of 50% B and 50% Ca, at 10.9×10¹⁴ cations/cm²", "family": "thinner and thicker dipole layers between amorphous silica and largely crystalline hafnia", "design": {"dopant": "B", "codopant": "Ca", "share": 50, "cations": 12}, "added_cations_1e14_per_cm2": {"B": 5.44, "Ca": 5.44}, "method": "Learned potentials made this structure. NEP89 quenched the two films, and PET-MAD relaxed them, and then, with every mass set to 25 u, melted the middle of the stack at 5000 K, held it at 3200 K for 4.5 ps, cooled it to 1400 K in 9 ps and then to 100 K, and relaxed it. r²SCAN at 500 eV (PAW, Γ point, dipole correction) then relaxed it for up to 12 steps, towards 0.12 eV/Å. Atoms tagged 0 stayed where the potentials put them, and those tagged 2 moved as one body. The undoped stacks' and crystalline oxides' values were calculated beforehand in the DFT code, with the same PAW files. A threshold shift is the vacuum step of a blank, which is the same stack with a layer of HfO₂, less this stack's. The blank's layer has as many cations as this one. What HSE06 adds to the blank is taken from a blank with eight. No cell was tested for whether bonds still join the silica to the hafnia.", "check_against_measurements": "At this dose the method failed its check. With La, Al and Y, mean shifts from the blank were 0.37 V off, where predicting no shift gives 0.29, though the three came out in the measured order. From the stack with no layer, which wasn't the check's zero, they were 0.20 V off. The measured values were interpolated or scaled from other doses, and the other elements and quantities are unchecked at this one. No measured shift was compared for B. No measured shift was compared for Ca.", "limits": "There is no silicon channel, gate metal or fixed charge, and the layer was put at the interface by hand. The potentials have no explicit long-range electrostatics. PET-MAD's energies favour large dipoles more than r²SCAN's do, so it probably exaggerates differences between layers. The slab's free faces can set its gap. The melt's height is fixed by an assumed volume for each oxide, which the added thickness mostly repeats.", "note": "This is one small glass. Its step scatters from glass to glass by 0.6 to 1.2 V, depending on the layer, so only the mean of many is a prediction. A state's shares are as the DFT code divides it among the atoms, and another division would give other shares.", "zero_of_the_shifts": "The blank only adds HfO₂ to HfO₂, which should shift nothing, yet its vacuum step lies 0.41 ± 0.05 V from that of the stack with no layer, for an unknown cause. So the zero of these shifts is unsure by about that much, and those from the blank were mostly more negative than the measured ones.", "threshold_shift_of_all_cells_V": {"mean": -0.853, "standard_error": 0.074, "cells": 128, "mean_from_the_stack_with_no_layer": -0.443}, "r2SCAN": {"vacuum_step_hafnia_less_silica_eV": -1.238, "slab_gap_eV": 3.736, "highest_filled_state_shares": {"Si": 0.0, "O": 0.95, "Hf": 0.02, "Ca": 0.02, "B": 0.01}, "lowest_empty_state_shares": {"Si": 0.0, "O": 0.4, "Hf": 0.6, "Ca": 0.0, "B": 0.0}, "threshold_shift_V": -0.345, "largest_force_left_eV_per_angstrom": 0.118, "dopants": {"B": {"effective_coordination_number": 2.91, "oxygen_bond_angstrom": 1.375, "share_of_its_oxygens_on_Si": 0.24, "share_of_its_oxygens_on_Hf": 0.41}, "Ca": {"effective_coordination_number": 5.1, "oxygen_bond_angstrom": 2.376, "share_of_its_oxygens_on_Si": 0.5, "share_of_its_oxygens_on_Hf": 0.46}}, "Si_O_Si_bridges": 42, "oxygens_on_one_Si": 12, "O_O_bonds": 0}, "structure_from_the_learned_potentials": {"cell_angstrom": [10.5, 10.5, 29.0], "elements": "Si Si O O O O O Si O O Si O O O Si O O O Si O O Si Si O O O O Si O O O O Si O Si O Si O Si O O O O O Si O Si Si Si O O Si Si O O O O O O Si O O O O O Si O Si Si O Si O O O O Hf O Hf Hf Hf O O O O O O Hf Hf Hf O O O Hf Hf Hf O O O O O Hf O O O O Hf Hf O O Hf O Hf O O O Hf Hf O O O Hf Hf O O Hf O Hf Hf O Hf O Hf O O O O O O O O O O O O Ca O Ca B O B O O B Ca O B O O Ca O O O B B O O O Ca O O Ca", "tags": "000111010100000011001001000110110001111011011111100000000101101100010110222122122112112112122112112122221111222212121212121111222122111111112222111111111111111111111111111", "positions_angstrom": [[7.484, 8.54, 5.984], [7.099, 0.85, 5.972], [1.597, 6.34, 5.641], [3.162, 1.921, 13.397], [8.295, 4.05, 11.485], [8.415, 9.702, 11.664], [4.735, 9.194, 8.65], [1.956, 8.863, 11.51], [6.748, 2.186, 5.106], [3.009, 9.664, 16.33], [2.865, 2.581, 6.109], [6.34, 3.605, 7.216], [8.898, 7.745, 6.03], [1.711, 3.65, 5.672], [1.023, 4.974, 6.283], [5.766, 0.5, 6.872], [4.225, 6.141, 11.116], [10.098, 5.614, 12.465], [5.43, 6.338, 5.747], [4.28, 2.982, 5.468], [6.608, 2.312, 10.973], [6.027, 9.98, 8.122], [9.657, 0.68, 7.802], [0.305, 3.454, 10.914], [5.428, 6.012, 7.362], [2.886, 7.628, 7.598], [1.308, 4.886, 7.885], [1.592, 4.134, 16.812], [1.708, 6.058, 10.175], [9.919, 5.189, 6.091], [6.511, 0.204, 9.513], [2.574, 4.823, 12.546], [6.574, 5.019, 7.999], [10.076, 2.051, 8.597], [5.82, 3.424, 5.675], [10.041, 1.051, 11.058], [5.609, 1.088, 10.544], [1.202, 0.48, 18.22], [2.875, 5.229, 11.004], [6.456, 7.503, 5.318], [1.843, 1.699, 9.854], [9.754, 5.431, 9.805], [7.07, 8.876, 7.532], [1.969, 7.809, 12.733], [6.776, 3.923, 10.945], [6.528, 4.676, 9.556], [9.77, 4.658, 11.204], [3.728, 0.48, 12.956], [9.61, 9.977, 10.672], [3.097, 2.569, 7.708], [2.08, 8.963, 5.512], [1.762, 10.338, 6.342], [2.645, 7.499, 5.994], [8.332, 1.097, 6.992], [2.472, 10.2, 7.786], [7.482, 9.965, 5.172], [10.321, 6.966, 8.042], [2.632, 8.677, 10.028], [4.007, 6.961, 5.304], [0.603, 5.875, 8.993], [2.57, 10.252, 12.095], [2.395, 1.121, 5.588], [9.499, 10.064, 9.014], [3.227, 3.943, 10.056], [0.201, 0.15, 6.672], [9.241, 6.435, 6.92], [7.943, 5.784, 7.612], [0.306, 2.083, 10.071], [3.154, 8.936, 8.52], [0.344, 9.014, 11.166], [3.118, 2.524, 9.308], [5.884, 4.93, 5.02], [5.561, 4.2, 21.964], [5.563, 7.7, 21.958], [8.088, 0.706, 22.158], [0.297, 7.549, 19.861], [8.085, 7.704, 22.155], [4.304, 0.7, 23.541], [5.378, 0.981, 19.858], [9.554, 4.202, 23.553], [2.834, 7.697, 22.148], [4.176, 10.116, 14.26], [4.689, 5.452, 19.186], [0.314, 0.713, 21.96], [1.616, 2.722, 15.983], [1.669, 5.802, 20.295], [4.306, 4.198, 23.547], [7.99, 2.205, 18.232], [2.579, 9.483, 18.343], [5.594, 2.452, 23.921], [5.849, 4.633, 12.046], [0.31, 4.2, 21.97], [9.554, 7.703, 23.542], [4.962, 4.788, 16.84], [10.217, 4.162, 19.819], [3.155, 2.446, 23.976], [1.446, 9.41, 20.304], [6.952, 2.34, 20.359], [0.346, 9.454, 23.904], [9.123, 1.105, 14.76], [1.722, 9.45, 22.437], [0.312, 7.699, 21.96], [2.838, 0.703, 22.151], [3.155, 9.448, 23.962], [9.578, 6.08, 19.8], [10.472, 0.408, 19.712], [6.26, 4.201, 19.777], [8.661, 2.745, 16.448], [8.404, 5.958, 23.975], [9.558, 0.704, 23.545], [5.565, 0.71, 21.962], [1.718, 2.45, 22.45], [1.786, 5.24, 15.628], [5.594, 9.451, 23.909], [4.442, 2.835, 20.064], [6.97, 5.952, 22.447], [2.371, 3.589, 14.196], [8.086, 4.203, 22.167], [6.014, 3.332, 17.936], [3.156, 5.953, 23.973], [5.36, 7.472, 19.815], [6.973, 9.454, 22.445], [1.544, 2.885, 20.256], [8.967, 7.992, 17.361], [7.826, 9.342, 18.516], [6.653, 0.596, 18.316], [4.303, 7.697, 23.537], [1.718, 5.947, 22.449], [8.407, 9.453, 23.973], [3.003, 4.173, 19.766], [0.344, 5.955, 23.921], [6.97, 2.454, 22.452], [0.789, 8.1, 17.913], [0.05, 8.759, 15.695], [6.514, 9.314, 20.213], [3.853, 0.264, 19.006], [6.808, 6.065, 20.394], [3.596, 8.015, 19.277], [9.353, 9.136, 19.886], [9.547, 2.218, 19.703], [8.406, 2.452, 23.981], [5.594, 5.951, 23.913], [0.346, 2.45, 23.924], [2.834, 4.199, 22.164], [3.312, 6.697, 14.412], [5.268, 9.004, 16.016], [10.28, 7.822, 13.586], [10.101, 4.954, 13.79], [9.359, 5.675, 14.671], [8.468, 2.256, 15.135], [0.3, 3.818, 13.86], [2.943, 4.142, 17.767], [5.293, 7.893, 16.835], [8.799, 5.491, 17.018], [0.365, 4.369, 17.871], [4.117, 9.641, 15.552], [4.168, 4.277, 15.088], [6.184, 7.952, 17.938], [8.21, 1.237, 12.724], [8.229, 4.159, 18.937], [9.103, 0.361, 18.022], [5.258, 6.508, 13.286], [10.267, 8.3, 16.924], [5.087, 5.847, 12.159], [4.4, 1.644, 9.676], [4.477, 6.838, 16.583], [7.649, 2.876, 14.246], [0.338, 0.726, 16.141], [5.083, 0.511, 11.968], [6.719, 5.372, 16.276], [6.971, 4.993, 14.154]]}, "structure_after_r2SCAN": {"cell_angstrom": [10.5, 10.5, 29.0], "elements": "Si Si O O O O O Si O O Si O O O Si O O O Si O O Si Si O O O O Si O O O O Si O Si O Si O Si O O O O O Si O Si Si Si O O Si Si O O O O O O Si O O O O O Si O Si Si O Si O O O O Hf O Hf Hf Hf O O O O O O Hf Hf Hf O O O Hf Hf Hf O O O O O Hf O O O O Hf Hf O O Hf O Hf O O O Hf Hf O O O Hf Hf O O Hf O Hf Hf O Hf O Hf O O O O O O O O O O O O Ca O Ca B O B O O B Ca O B O O Ca O O O B B O O O Ca O O Ca", "tags": "000111010100000011001001000110110001111011011111100000000101101100010110222122122112112112122112112122221111222212121212121111222122111111112222111111111111111111111111111", "positions_angstrom": [[7.484, 8.54, 5.984], [7.099, 0.85, 5.972], [1.597, 6.34, 5.641], [3.275, 2.021, 13.066], [8.196, 4.355, 11.563], [8.501, 9.434, 11.609], [4.735, 9.194, 8.65], [2.052, 8.899, 11.481], [6.748, 2.186, 5.106], [3.156, 9.359, 15.92], [2.865, 2.581, 6.109], [6.34, 3.605, 7.216], [8.898, 7.745, 6.03], [1.711, 3.65, 5.672], [1.023, 4.974, 6.283], [5.766, 0.5, 6.872], [4.244, 6.218, 10.968], [10.203, 5.728, 12.343], [5.43, 6.338, 5.747], [4.28, 2.982, 5.468], [6.733, 2.391, 10.806], [6.027, 9.98, 8.122], [9.657, 0.68, 7.802], [0.168, 3.426, 10.941], [5.428, 6.012, 7.362], [2.886, 7.628, 7.598], [1.308, 4.886, 7.885], [1.611, 4.058, 16.496], [1.692, 6.144, 10.11], [9.919, 5.189, 6.091], [6.552, 0.254, 9.456], [2.576, 4.939, 12.403], [6.574, 5.019, 7.999], [10.076, 2.051, 8.597], [5.82, 3.424, 5.675], [9.924, 1.02, 11.029], [5.674, 1.205, 10.426], [1.265, 0.382, 17.778], [2.889, 5.324, 10.874], [6.456, 7.503, 5.318], [1.803, 1.74, 9.899], [9.746, 5.376, 9.732], [7.07, 8.876, 7.532], [1.993, 7.843, 12.674], [6.752, 4.005, 10.934], [6.5, 4.754, 9.552], [9.736, 4.712, 11.183], [3.9, 0.576, 12.811], [9.639, 9.934, 10.627], [3.097, 2.569, 7.708], [2.08, 8.963, 5.512], [1.762, 10.338, 6.342], [2.645, 7.499, 5.994], [8.332, 1.097, 6.992], [2.472, 10.2, 7.786], [7.482, 9.965, 5.172], [10.321, 6.966, 8.042], [2.672, 8.648, 10.008], [4.007, 6.961, 5.304], [0.59, 5.873, 8.967], [2.783, 10.241, 12.017], [2.395, 1.121, 5.588], [9.503, 10.032, 8.978], [3.184, 4.01, 9.957], [0.201, 0.15, 6.672], [9.241, 6.435, 6.92], [7.943, 5.784, 7.612], [0.24, 2.07, 10.098], [3.154, 8.936, 8.52], [0.46, 9.123, 11.128], [3.067, 2.554, 9.305], [5.884, 4.93, 5.02], [5.57, 4.115, 21.536], [5.573, 7.616, 21.53], [8.098, 0.622, 21.73], [0.355, 7.473, 19.428], [8.095, 7.62, 21.727], [4.314, 0.615, 23.114], [5.414, 0.872, 19.42], [9.564, 4.118, 23.126], [2.844, 7.612, 21.721], [4.435, 10.368, 14.153], [4.706, 5.352, 18.804], [0.323, 0.628, 21.532], [1.647, 2.663, 15.649], [1.657, 5.705, 19.882], [4.315, 4.113, 23.119], [8.02, 2.134, 17.834], [2.631, 9.379, 17.907], [5.604, 2.367, 23.493], [5.672, 4.57, 11.973], [0.32, 4.116, 21.542], [9.564, 7.618, 23.114], [4.978, 4.724, 16.542], [10.222, 4.096, 19.436], [3.164, 2.361, 23.548], [1.499, 9.336, 19.869], [6.975, 2.236, 19.938], [0.356, 9.37, 23.476], [9.009, 1.004, 14.428], [1.732, 9.366, 22.009], [0.322, 7.614, 21.532], [2.848, 0.618, 21.723], [3.165, 9.363, 23.534], [9.601, 6.047, 19.242], [10.54, 0.354, 19.278], [6.291, 4.104, 19.382], [8.696, 2.701, 16.067], [8.414, 5.873, 23.547], [9.567, 0.619, 23.117], [5.575, 0.626, 21.534], [1.728, 2.366, 22.022], [1.827, 5.221, 15.389], [5.603, 9.366, 23.481], [4.459, 2.713, 19.677], [6.98, 5.868, 22.019], [2.414, 3.611, 13.923], [8.095, 4.119, 21.739], [6.034, 3.212, 17.563], [3.165, 5.868, 23.545], [5.392, 7.391, 19.41], [6.982, 9.37, 22.018], [1.56, 2.77, 19.851], [9.005, 8.006, 16.91], [7.888, 9.288, 18.116], [6.71, 0.514, 17.894], [4.313, 7.613, 23.109], [1.728, 5.863, 22.021], [8.417, 9.369, 23.545], [3.037, 4.051, 19.407], [0.354, 5.87, 23.493], [6.98, 2.369, 22.024], [0.821, 8.024, 17.473], [0.097, 8.846, 15.306], [6.532, 9.257, 19.803], [3.942, 0.168, 18.463], [6.829, 5.983, 19.975], [3.621, 7.919, 18.891], [9.411, 9.074, 19.467], [9.582, 2.148, 19.294], [8.416, 2.368, 23.553], [5.604, 5.867, 23.486], [0.356, 2.365, 23.496], [2.844, 4.114, 21.736], [3.26, 6.747, 14.28], [5.465, 8.885, 15.633], [10.177, 7.944, 13.24], [10.144, 5.026, 13.66], [9.342, 5.706, 14.508], [8.408, 2.192, 14.786], [0.298, 3.866, 13.693], [2.966, 4.026, 17.429], [5.419, 7.789, 16.478], [8.809, 5.552, 16.8], [0.369, 4.259, 17.521], [4.317, 9.566, 15.257], [4.189, 4.25, 14.794], [6.291, 7.854, 17.581], [7.784, 0.879, 12.642], [8.244, 4.074, 18.582], [9.162, 0.313, 17.615], [5.285, 6.573, 13.138], [10.311, 8.308, 16.498], [5.055, 5.882, 12.047], [4.377, 1.706, 9.687], [4.534, 6.787, 16.292], [7.525, 2.774, 13.937], [0.261, 0.756, 15.775], [5.304, 0.587, 11.883], [6.741, 5.326, 16.037], [7.024, 4.981, 13.928]]}, "run_times": ["melt and quench of 2 cells with the learned potential PET-MAD, 64 runs (171 atoms): 2,069 to 6,524 s each on 4 vCPUs (AMD EPYC, Intel Xeon).", "r²SCAN relaxation, 128 runs (171 atoms): 123 to 849 s each on 16 vCPUs (AMD EPYC, Intel Xeon).", "HSE06 single point, 4 runs (171 atoms): 473 to 707 s each on 16 vCPUs (AMD EPYC)."]}